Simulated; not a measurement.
{"formula": "SrAu2O4", "space_group": "I4_1/a", "property": "lattice thermal conductivity", "of": {"temperature_K": 300}, "method": {"name": "the phonons' Boltzmann equation with three-phonon, four-phonon and isotope scattering, and wave-like tunnelling between branches, on forces from r²SCAN", "program": "The DFT code, phono3py 4.13 and FourPhonon 1.3, with our own scripts for the force constants", "known_error": "In our test of r²SCAN near 300 K on 44 crystals that are bonded in three dimensions, it lay typically 13% above single crystals' measured values and 50% above polycrystals', and one in ten was off by a factor of 2."}, "notes": ["The crystal is taken as perfectly ordered, and any mixing of its elements on one kind of site, as in a solid solution, would usually lower the conductivity, and greatly if their masses differ widely.", "The conductivity is a mean over directions, for the perfect lattice as it is at 0 K, whether or not that survives to this temperature.", "The force constants were fitted to the forces in 100 randomly displaced supercells, with Born charges found by perturbation theory with r²SCAN.", "The strongest bonds set the cubic forces' share, which says little of a loosely held atom.", "The carriers' medians are weighted by the heat that each mode carries, and that of the free path needn't be the product of the other two. These medians follow whichever modes still carry the heat, so more scattering can raise them.", "Branches are counted from the lowest at each wavevector.", "The phonons' mesh has 490 wavevectors, and a listed mode's share of the heat is that of all its equivalent wavevectors together. The modes nearest Γ also stand for the longer waves that the mesh misses, so their shares, and those of the lowest frequencies, depend on the mesh.", "Tunnelling between branches is in the conductivity, and is left out of the shares of the heat and of the medians.", "The grains' walls are taken to scatter every phonon. The values by axis within one grain have the bulk crystal's tunnelling.", "Wavevectors q are in the reciprocal axes of the conventional cell.", "The values leave out spin–orbit coupling.", "The remaining notes are on the crystal's structure and ground state.", "In our tests on compounds of Rh, Ir, Pd, Pt or Au with oxygen or a halogen, the gap in r²SCAN was typically 30 to 50% narrower than HSE06's, which may itself be too wide.", "With spin–orbit coupling a gap in r²SCAN is usually too narrow, so it needn't be nearer the real one than the gap without."], "structure": {"origin_choice": 2, "cell": {"a": 6.213, "c": 10.188}, "sites": [["Sr", "4a", 0, 0.25, 0.125], ["Au", "8d", 0, 0, 0.5], ["O", "16f", 0.151, 0.4692, 0.3268]], "relaxed_in": "r²SCAN", "starting_structure": "a measured one from the Crystallography Open Database"}, "values": {"conductivity_W_per_m_K": 15, "conductivity_by_axis_W_per_m_K": {"a": 14, "b": 14, "c": 17}, "isotopically_pure_conductivity_W_per_m_K": 15, "conductivity_in_100_nm_grains_W_per_m_K": 7.9, "conductivity_by_axis_within_one_100_nm_grain_W_per_m_K": {"a": 7.4, "b": 7.4, "c": 8.9}, "frequency_below_which_heat_is_carried_in_100_nm_grains_cm-1": {"50%": 70, "90%": 169}, "percent_of_heat_by_the_lowest_three_branches_in_100_nm_grains": 64, "lattice_thermal_diffusivity_mm2_per_s": 6.3, "isochoric_heat_capacity_MJ_per_m3_K": 2.33, "heat_carriers": {"median_free_path_nm": 83, "median_speed_km_per_s": 2.3, "median_lifetime_ps": 32, "percent_of_heat_capacity_that_carries_half_the_heat": 1.8}, "frequency_below_which_heat_is_carried_cm-1": {"50%": 55, "90%": 114}, "percent_of_heat_by_frequency_cm-1": {"0 to 20": 9, "20 to 40": 21, "40 to 60": 25, "60 to 80": 21, "80 to 100": 11, "100 to 120": 5, "120 to 140": 2, "140 to 160": 1, "160 to 180": 1, "180 to 200": 1, "over 200": 4}, "percent_of_heat_by_branch": {"1": 31, "2": 25, "3": 22, "4": 4, "5": 4, "6": 3, "7 to 42": 12}, "modes_that_carry_the_most_heat": [{"branch": 2, "at": "q = (1/7, 0, 0)", "equivalent_wavevectors": 4, "frequency_cm-1": 18, "speed_km_per_s": 2.4, "lifetime_ps": 300, "percent_of_heat": 4.0}, {"branch": 3, "at": "q = (1/7, 0, 1/5)", "equivalent_wavevectors": 8, "frequency_cm-1": 45, "speed_km_per_s": 4.5, "lifetime_ps": 42, "percent_of_heat": 3.2}, {"branch": 1, "at": "q = (1/7, 0, 1/5)", "equivalent_wavevectors": 8, "frequency_cm-1": 21, "speed_km_per_s": 2.4, "lifetime_ps": 120, "percent_of_heat": 2.4}, {"branch": 3, "at": "q = (1/7, 0, 0)", "equivalent_wavevectors": 4, "frequency_cm-1": 31, "speed_km_per_s": 4.0, "lifetime_ps": 61, "percent_of_heat": 2.2}, {"branch": 3, "at": "q = (1/7, 1/7, 1/5)", "equivalent_wavevectors": 8, "frequency_cm-1": 54, "speed_km_per_s": 4.2, "lifetime_ps": 33, "percent_of_heat": 1.9}, {"branch": 1, "at": "q = (1/7, 0, 0)", "equivalent_wavevectors": 4, "frequency_cm-1": 16, "speed_km_per_s": 2.8, "lifetime_ps": 110, "percent_of_heat": 1.9}, {"branch": 1, "at": "q = (1/7, 1/7, 1/5)", "equivalent_wavevectors": 8, "frequency_cm-1": 26, "speed_km_per_s": 2.3, "lifetime_ps": 110, "percent_of_heat": 1.9}, {"branch": 2, "at": "q = (1/7, 1/7, 0)", "equivalent_wavevectors": 4, "frequency_cm-1": 26, "speed_km_per_s": 2.4, "lifetime_ps": 170, "percent_of_heat": 1.8}], "heat_capacity_weighted_anharmonic_linewidth_percent_of_frequency": 0.93, "cubic_forces_at_classical_thermal_displacements_percent_of_harmonic": 14, "four_phonon_percent_of_heat_carrying_phonons_scattering": 5, "tunnelling_percent_of_conductivity": 1}, "ground_state": {"method": "r²SCAN", "program": "dft", "energy_above_hull_meV_per_atom": 0, "magnetic_order": "none"}, "notes_on_the_results": {"notes": ["The conductivity would be 5% higher without four-phonon scattering, and 1% higher in the relaxation-time approximation.", "Our own correction for the longest sound waves, which phono3py's mesh samples poorly, gives 11% of the conductivity.", "By the fitted force constants, the lowest optical mode at Γ is 103 cm⁻¹, moving the atoms mostly perpendicular to c, with 90% of its kinetic energy on Au and 10% on O; and the lowest mode of the waves that double the cell, at the zone-boundary point q = (0, 0, 1), is 65 cm⁻¹, moving the atoms mostly perpendicular to c, with 66% of its kinetic energy on Au, 17% on Sr and 17% on O.", "A separate calculation of its harmonic spectrum, by frozen waves, found no imaginary mode at its own wavevectors."]}, "run_times": {"this_property": ["Drawing of randomly displaced supercells: 2 s on 4 vCPUs (AMD EPYC).", "r²SCAN single point, 102 runs: from 10 s (56 atoms, 2×2×2 k-mesh) to 32 s (70 atoms, 16 k-points) on 16 vCPUs (AMD EPYC), summing to 29 min.", "r²SCAN single point, 2 runs (42 atoms, 9 k-points): 27 to 29 s each on 4 vCPUs (AMD EPYC).", "r²SCAN DFPT permittivity and Born charges with their ground state (14 atoms, 75 k-points, further k-points of its own for the field's response): 24 s on 4 vCPUs (Intel Xeon 6975P-C).", "phono3py and FourPhonon, phonon Boltzmann transport with three-phonon scattering and randomly sampled four-phonon processes, after a fit of force constants to given forces (14 atoms, 490 three-phonon q-points): 4.6 min on 16 vCPUs (AMD EPYC).", "Together these used 9.1 vCPU-hours."]}}